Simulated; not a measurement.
{"formula": "Bi2Rh2O7", "space_group": "Fd-3m", "property": "magnetic ground state among collinear orders", "method": {"name": "r²SCAN", "program": "dft", "known_error": "On oxides and halides that come out as metals without a U in our tests, it told rightly whether a magnet has a net moment or is an antiferromagnet in 25 of 44, and gave moments to 32 of 38 that have no magnetic order. Its competing phases and elements may have used any of our builds. Put on one zero, their energies agreed within 0.13 meV per atom in nine of ten, but about one magnetic run in fifty ended in another state."}, "notes": ["The moments are spins alone, and a site's is that within a sphere whose radius is about 0.4 of its atom's shortest bond.", "The values with spin–orbit coupling rest on a further run, with no atom moved and the spins started along c. All the others leave it out.", "Without a U, r²SCAN can turn an insulating oxide or halide with moments into a metal.", "r²SCAN can give a metal moments that are too large, or that the real one lacks, and can choose the wrong order."], "caution": "Some of these results are doubtful; see the notes after them.", "structure": {"origin_choice": 2, "cell": {"a": 10.274}, "sites": [["Bi", "16c", 0, 0, 0], ["Rh", "16d", 0.5, 0.5, 0.5], ["O", "8a", 0.125, 0.125, 0.125], ["O", "48f", 0.4187, 0.125, 0.125]], "relaxed_in": "r²SCAN", "starting_structure": "a calculated one from the Materials Project"}, "values": {"magnetic_order": "ferromagnetic", "kind_of_order_is_decided_in_this_method": false, "net_moment_μB_per_formula_unit": 0.36, "magnetisation_T": 0.031, "site_moments_μB": {"Rh": 0.07}, "spin_polarisation_at_fermi_level_percent": -9, "with_spin_orbit": {"net_spin_moment_μB_per_formula_unit": 0.42}, "without_it_on_the_same_k_points": {"net_spin_moment_μB_per_formula_unit": 0.48}, "list_of_orders": [{"order": "parallel spins", "energy_meV_per_magnetic_atom": 0}, {"order": "no moments", "energy_meV_per_magnetic_atom": 1.7}]}, "ground_state": {"method": "r²SCAN", "program": "dft", "energy_above_hull_meV_per_atom": 0}, "notes_on_the_results": {"notes": ["By their coarse meshes of k-points, the list's energies can be several meV off.", "The polarisation is averaged over about 0.1 eV, and is negative since it favours the minority spin.", "The magnetic order is undecided, since the lowest states are too close to rank with confidence. One of them has no moments, and the values are for another.", "This is the lowest state found from five collinear starts. The list's distances and energies, per Rh, are from rougher runs with fewer k-points, on the structure relaxed from parallel spins. With the full k-points, and relaxed only where that promised a gain, the best other state lies 1.1 meV per Rh higher.", "It isn't a half-metal: the minority spin has a gap of 0.38 eV, but the Fermi level lies 0.29 eV above it."]}}